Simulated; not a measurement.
{"material": "amorphous Al₀.₆Ga₀.₄O₁.₂₉N₀.₁₄ on 4H-SiC", "family": "amorphous insulators on GaN and silicon carbide", "design": {"channel": "4H-SiC", "host": "Al", "guest": "Ga", "share": 0.4, "nitrogen": 0.1}, "what": "one periodic stack of amorphous Al₀.₆Ga₀.₄O₁.₂₉N₀.₁₄ and 4H-SiC(0001), with two interfaces", "formula": "Al29Ga19C120H24N8O72Si120", "method": "Quenched from the melt with the learned potential PET-MAD, and partly relaxed in r²SCAN with the channel's inner planes held. The barriers use this stack's line-up, HSE06 edges for the channel, and dielectric-dependent PBE0 edges for the vibrating glass. The channel is two mirrored halves, whose backs are capped with hydrogen and face each other across a gap.", "check_against_measurements": {"summary": "Barriers for holes were compared with 18 photoemission values from three groups, mostly of simple oxides on GaN. A change of insulator within one group's values was 0.63 eV off, against 1.03 eV for predicting no change, but among the metal oxides alone it was hardly better than predicting no change. Barriers for electrons failed the same check (1.6 eV off, no better than no change), and oxynitrides, the interface's own dipole and the other properties are unchecked.", "properties": {"barrier for holes": {"bar": "missed, with an error in a change of 0.63 eV, where 0.5 was allowed and predicting no change gives 1.03", "least_change_taken_as_resolved": "0.65 eV"}}, "failed": {"barrier for electrons": "an error in a change of 1.63 eV, against a bar of 0.50 and 1.60 for predicting no change"}}, "known_limit": "Against 12 measured cases on GaN and SiC, ten of this method's conduction edges were within about 0.8 eV, as often high as low. MgO's was about 3 eV too low, and that of an oxide of Al and Ti 1.5 eV too high. So a change in the barrier for electrons between insulators was no better than predicting none.", "caveats": ["By our own rule, a cell is partly crystallised if its cations' strongest Bragg peak is over half a perfect crystal's. Glassy ones have 0.15 to 0.4 of it, and some lie between.", "The hybrid's gaps of these glasses can miss those of real films by about 2 eV either way. Silica's is 9.9 eV against a measured 8.9 (Afanas'ev and Stesmans, 2000), and MgO's barriers on GaN are 2.3 eV for holes and 0.1 for electrons, against a measured 1.2 and 2.8 (Supardan and colleagues, 2019)."], "against_photoemission": "This very pair wasn't compared. In the check's Al₂O₃ on 4H-SiC, the insulator's conduction edge over the channel's valence edge is 0.82 eV below one group's measured value, and the barrier for holes is 0.71 eV above one group's measured value. Nitrogen moves the valence edge, and this design may miss by another amount.", "quench_ps": 13.8, "partly_crystallised": false, "strongest_bragg_peak_of_the_cations": 0.311, "barriers_ev": {"electrons": -0.495, "holes": 2.922}, "r2scan_gap_at_one_k_point_ev": 2.304, "largest_force_left_ev_angstrom": 0.074, "structure_from_learned_potential": {"lattice_angstrom": [[9.228, 5.328, 0.0], [-9.228, 5.328, 0.0], [0.0, 0.0, 44.871]], "sites_fractional": [["Si", 0.0055, 0.5091, 0.61], ["Si", 0.1703, 0.8372, 0.6102], ["Si", 0.001, 0.0084, 0.6127], ["Si", 0.1678, 0.337, 0.6113], ["Si", 0.3347, 0.6717, 0.6109], ["Si", 0.3398, 0.1747, 0.6107], ["Si", 0.5024, 0.5033, 0.6107], ["Si", 0.6711, 0.8408, 0.6103], ["Si", 0.504, 0.0084, 0.6114], ["Si", 0.6713, 0.3383, 0.6108], ["Si", 0.8338, 0.671, 0.611], ["Si", 0.8364, 0.1744, 0.6121], ["C", 0.1693, 0.6721, 0.5955], ["C", 0.3364, 0.0059, 0.5971], ["C", 0.1702, 0.1708, 0.5977], ["C", 0.3351, 0.5033, 0.5974], ["C", 0.5025, 0.8399, 0.5975], ["C", 0.5047, 0.3382, 0.5966], ["C", 0.6679, 0.6712, 0.5967], ["C", 0.8371, 0.0077, 0.5968], ["C", 0.6697, 0.1718, 0.5968], ["C", 0.8361, 0.5053, 0.5969], ["C", 0.0016, 0.8396, 0.5983], ["C", 0.0029, 0.3396, 0.597], ["Si", 0.1669, 0.6673, 0.5542], ["Si", 0.334, 0.001, 0.5548], ["Si", 0.167, 0.1671, 0.5551], ["Si", 0.3334, 0.5004, 0.555], ["Si", 0.5004, 0.8347, 0.555], ["Si", 0.5007, 0.3339, 0.5546], ["Si", 0.6667, 0.6673, 0.5547], ["Si", 0.8342, 0.0016, 0.5549], ["Si", 0.6672, 0.1672, 0.5548], ["Si", 0.8336, 0.5007, 0.5547], ["Si", 0.9999, 0.8346, 0.5553], ["Si", 0.0004, 0.3342, 0.5549], ["C", 0.1667, 0.5, 0.5407], ["C", 0.3333, 0.8333, 0.5407], ["C", 0.1667, 1.0, 0.5407], ["C", 0.3333, 0.3333, 0.5407], ["C", 0.5, 0.6667, 0.5407], ["C", 0.5, 0.1667, 0.5407], ["C", 0.6667, 0.5, 0.5407], ["C", 0.8333, 0.8333, 0.5407], ["C", 0.6667, 1.0, 0.5407], ["C", 0.8333, 0.3333, 0.5407], ["C", 0.0, 0.6667, 0.5407], ["C", 0.0, 0.1667, 0.5407], ["Si", 0.1667, 0.5, 0.4985], ["Si", 0.3333, 0.8333, 0.4985], ["Si", 0.1667, 1.0, 0.4985], ["Si", 0.3333, 0.3333, 0.4985], ["Si", 0.5, 0.6667, 0.4985], ["Si", 0.5, 0.1667, 0.4985], ["Si", 0.6667, 0.5, 0.4985], ["Si", 0.8333, 0.8333, 0.4985], ["Si", 0.6667, 1.0, 0.4985], ["Si", 0.8333, 0.3333, 0.4985], ["Si", 0.0, 0.6667, 0.4985], ["Si", 0.0, 0.1667, 0.4985], ["C", 0.1667, 0.6667, 0.4844], ["C", 0.3333, 0.0, 0.4844], ["C", 0.1667, 0.1667, 0.4844], ["C", 0.3333, 0.5, 0.4844], ["C", 0.5, 0.8333, 0.4844], ["C", 0.5, 0.3333, 0.4844], ["C", 0.6667, 0.6667, 0.4844], ["C", 0.8333, 0.0, 0.4844], ["C", 0.6667, 0.1667, 0.4844], ["C", 0.8333, 0.5, 0.4844], ["C", 0.0, 0.8333, 0.4844], ["C", 0.0, 0.3333, 0.4844], ["Si", 0.1667, 0.6667, 0.4424], ["Si", 0.3333, 0.0, 0.4424], ["Si", 0.1667, 0.1667, 0.4424], ["Si", 0.3333, 0.5, 0.4424], ["Si", 0.5, 0.8333, 0.4424], ["Si", 0.5, 0.3333, 0.4424], ["Si", 0.6667, 0.6667, 0.4424], ["Si", 0.8333, 0.0, 0.4424], ["Si", 0.6667, 0.1667, 0.4424], ["Si", 0.8333, 0.5, 0.4424], ["Si", 0.0, 0.8333, 0.4424], ["Si", 0.0, 0.3333, 0.4424], ["C", 1.0, 0.5, 0.4285], ["C", 0.1667, 0.8333, 0.4285], ["C", 0.0, 0.0, 0.4285], ["C", 0.1667, 0.3333, 0.4285], ["C", 0.3333, 0.6667, 0.4285], ["C", 0.3333, 0.1667, 0.4285], ["C", 0.5, 0.5, 0.4285], ["C", 0.6667, 0.8333, 0.4285], ["C", 0.5, 1.0, 0.4285], ["C", 0.6667, 0.3333, 0.4285], ["C", 0.8333, 0.6667, 0.4285], ["C", 0.8333, 0.1667, 0.4285], ["Si", 1.0, 0.5, 0.3863], ["Si", 0.1667, 0.8333, 0.3863], ["Si", 0.0, 0.0, 0.3863], ["Si", 0.1667, 0.3333, 0.3863], ["Si", 0.3333, 0.6667, 0.3863], ["Si", 0.3333, 0.1667, 0.3863], ["Si", 0.5, 0.5, 0.3863], ["Si", 0.6667, 0.8333, 0.3863], ["Si", 0.5, 1.0, 0.3863], ["Si", 0.6667, 0.3333, 0.3863], ["Si", 0.8333, 0.6667, 0.3863], ["Si", 0.8333, 0.1667, 0.3863], ["C", 0.1667, 0.6667, 0.3722], ["C", 0.3333, 0.0, 0.3722], ["C", 0.1667, 0.1667, 0.3722], ["C", 0.3333, 0.5, 0.3722], ["C", 0.5, 0.8333, 0.3722], ["C", 0.5, 0.3333, 0.3722], ["C", 0.6667, 0.6667, 0.3722], ["C", 0.8333, 0.0, 0.3722], ["C", 0.6667, 0.1667, 0.3722], ["C", 0.8333, 0.5, 0.3722], ["C", 0.0, 0.8333, 0.3722], ["C", 0.0, 0.3333, 0.3722], ["H", 0.1667, 0.6667, 0.3484], ["H", 0.3333, 0.0, 0.3484], ["H", 0.1667, 0.1667, 0.3484], ["H", 0.3333, 0.5, 0.3484], ["H", 0.5, 0.8333, 0.3484], ["H", 0.5, 0.3333, 0.3484], ["H", 0.6667, 0.6667, 0.3484], ["H", 0.8333, 0.0, 0.3484], ["H", 0.6667, 0.1667, 0.3484], ["H", 0.8333, 0.5, 0.3484], ["H", 0.0, 0.8333, 0.3484], ["H", 0.0, 0.3333, 0.3484], ["Si", 0.9996, 0.5023, 0.9988], ["Si", 0.1652, 0.8336, 0.002], ["Si", 0.9976, 0.0003, 0.0005], ["Si", 0.1621, 0.3319, 0.9989], ["Si", 0.3332, 0.6684, 0.9994], ["Si", 0.3291, 0.164, 0.9994], ["Si", 0.4976, 0.4989, 0.9985], ["Si", 0.6697, 0.8304, 0.9981], ["Si", 0.4999, 0.9972, 0.0005], ["Si", 0.6648, 0.3337, 0.0006], ["Si", 0.8312, 0.666, 0.9998], ["Si", 0.8303, 0.1653, 0.0001], ["C", 0.1657, 0.6669, 0.0143], ["C", 0.3341, 0.9996, 0.014], ["C", 0.1642, 0.1664, 0.0139], ["C", 0.3307, 0.499, 0.0128], ["C", 0.5028, 0.8325, 0.0136], ["C", 0.496, 0.3319, 0.0132], ["C", 0.6642, 0.6643, 0.0137], ["C", 0.8323, 0.9995, 0.0135], ["C", 0.6647, 0.1652, 0.0145], ["C", 0.833, 0.5005, 0.0137], ["C", 0.9984, 0.8342, 0.0143], ["C", 0.9965, 0.3334, 0.0132], ["Si", 0.1665, 0.6664, 0.0561], ["Si", 0.3339, 0.0002, 0.0562], ["Si", 0.1663, 0.1669, 0.0559], ["Si", 0.3331, 0.4998, 0.0554], ["Si", 0.5008, 0.833, 0.0557], ["Si", 0.499, 0.3333, 0.0556], ["Si", 0.6658, 0.6661, 0.0557], ["Si", 0.833, 0.9998, 0.0559], ["Si", 0.6664, 0.1663, 0.0563], ["Si", 0.8335, 0.5002, 0.0558], ["Si", 0.9995, 0.8335, 0.0563], ["Si", 0.9994, 0.3336, 0.0556], ["C", 0.1667, 0.5, 0.07], ["C", 0.3333, 0.8333, 0.07], ["C", 0.1667, 1.0, 0.07], ["C", 0.3333, 0.3333, 0.07], ["C", 0.5, 0.6667, 0.07], ["C", 0.5, 0.1667, 0.07], ["C", 0.6667, 0.5, 0.07], ["C", 0.8333, 0.8333, 0.07], ["C", 0.6667, 1.0, 0.07], ["C", 0.8333, 0.3333, 0.07], ["C", 0.0, 0.6667, 0.07], ["C", 0.0, 0.1667, 0.07], ["Si", 0.1667, 0.5, 0.1122], ["Si", 0.3333, 0.8333, 0.1122], ["Si", 0.1667, 1.0, 0.1122], ["Si", 0.3333, 0.3333, 0.1122], ["Si", 0.5, 0.6667, 0.1122], ["Si", 0.5, 0.1667, 0.1122], ["Si", 0.6667, 0.5, 0.1122], ["Si", 0.8333, 0.8333, 0.1122], ["Si", 0.6667, 1.0, 0.1122], ["Si", 0.8333, 0.3333, 0.1122], ["Si", 0.0, 0.6667, 0.1122], ["Si", 0.0, 0.1667, 0.1122], ["C", 0.1667, 0.6667, 0.1263], ["C", 0.3333, 0.0, 0.1263], ["C", 0.1667, 0.1667, 0.1263], ["C", 0.3333, 0.5, 0.1263], ["C", 0.5, 0.8333, 0.1263], ["C", 0.5, 0.3333, 0.1263], ["C", 0.6667, 0.6667, 0.1263], ["C", 0.8333, 0.0, 0.1263], ["C", 0.6667, 0.1667, 0.1263], ["C", 0.8333, 0.5, 0.1263], ["C", 0.0, 0.8333, 0.1263], ["C", 0.0, 0.3333, 0.1263], ["Si", 0.1667, 0.6667, 0.1684], ["Si", 0.3333, 0.0, 0.1684], ["Si", 0.1667, 0.1667, 0.1684], ["Si", 0.3333, 0.5, 0.1684], ["Si", 0.5, 0.8333, 0.1684], ["Si", 0.5, 0.3333, 0.1684], ["Si", 0.6667, 0.6667, 0.1684], ["Si", 0.8333, 0.0, 0.1684], ["Si", 0.6667, 0.1667, 0.1684], ["Si", 0.8333, 0.5, 0.1684], ["Si", 0.0, 0.8333, 0.1684], ["Si", 0.0, 0.3333, 0.1684], ["C", 1.0, 0.5, 0.1822], ["C", 0.1667, 0.8333, 0.1822], ["C", 0.0, 0.0, 0.1822], ["C", 0.1667, 0.3333, 0.1822], ["C", 0.3333, 0.6667, 0.1822], ["C", 0.3333, 0.1667, 0.1822], ["C", 0.5, 0.5, 0.1822], ["C", 0.6667, 0.8333, 0.1822], ["C", 0.5, 1.0, 0.1822], ["C", 0.6667, 0.3333, 0.1822], ["C", 0.8333, 0.6667, 0.1822], ["C", 0.8333, 0.1667, 0.1822], ["Si", 1.0, 0.5, 0.2245], ["Si", 0.1667, 0.8333, 0.2245], ["Si", 0.0, 0.0, 0.2245], ["Si", 0.1667, 0.3333, 0.2245], ["Si", 0.3333, 0.6667, 0.2245], ["Si", 0.3333, 0.1667, 0.2245], ["Si", 0.5, 0.5, 0.2245], ["Si", 0.6667, 0.8333, 0.2245], ["Si", 0.5, 1.0, 0.2245], ["Si", 0.6667, 0.3333, 0.2245], ["Si", 0.8333, 0.6667, 0.2245], ["Si", 0.8333, 0.1667, 0.2245], ["C", 0.1667, 0.6667, 0.2385], ["C", 0.3333, 0.0, 0.2385], ["C", 0.1667, 0.1667, 0.2385], ["C", 0.3333, 0.5, 0.2385], ["C", 0.5, 0.8333, 0.2385], ["C", 0.5, 0.3333, 0.2385], ["C", 0.6667, 0.6667, 0.2385], ["C", 0.8333, 0.0, 0.2385], ["C", 0.6667, 0.1667, 0.2385], ["C", 0.8333, 0.5, 0.2385], ["C", 0.0, 0.8333, 0.2385], ["C", 0.0, 0.3333, 0.2385], ["H", 0.1667, 0.6667, 0.2624], ["H", 0.3333, 0.0, 0.2624], ["H", 0.1667, 0.1667, 0.2624], ["H", 0.3333, 0.5, 0.2624], ["H", 0.5, 0.8333, 0.2624], ["H", 0.5, 0.3333, 0.2624], ["H", 0.6667, 0.6667, 0.2624], ["H", 0.8333, 0.0, 0.2624], ["H", 0.6667, 0.1667, 0.2624], ["H", 0.8333, 0.5, 0.2624], ["H", 0.0, 0.8333, 0.2624], ["H", 0.0, 0.3333, 0.2624], ["O", 0.3235, 0.6721, 0.6464], ["O", 0.495, 0.6701, 0.693], ["O", 0.2499, 0.5293, 0.8555], ["O", 0.7789, 0.8497, 0.6958], ["O", 0.9405, 0.4865, 0.8564], ["O", 0.6589, 0.2049, 0.9109], ["Al", 0.6543, 0.8385, 0.8913], ["Ga", 0.4203, 0.4294, 0.926], ["O", 0.4184, 0.2792, 0.9085], ["Al", 0.9429, 0.6309, 0.8296], ["Al", 0.3609, 0.4846, 0.8318], ["O", 0.1219, 0.2403, 0.7569], ["Al", 0.3352, 0.9992, 0.766], ["O", 0.189, 0.0264, 0.6912], ["O", 0.56, 0.8391, 0.749], ["O", 0.0143, 0.5232, 0.6471], ["Al", 0.7383, 0.6674, 0.9329], ["O", 0.7013, 0.9979, 0.9116], ["O", 0.6547, 0.5075, 0.6913], ["O", 0.9956, 0.9968, 0.9624], ["Al", 0.3288, 0.7453, 0.8101], ["O", 0.5262, 0.5469, 0.8497], ["O", 0.5273, 0.0702, 0.7551], ["Al", 0.9543, 0.1734, 0.7371], ["O", 0.8532, 0.3757, 0.6947], ["O", 0.9832, 0.7506, 0.7977], ["N", 0.0729, 0.8257, 0.8547], ["O", 0.6835, 0.0382, 0.6965], ["O", 0.6807, 0.8669, 0.852], ["Al", 0.6766, 0.0386, 0.7607], ["O", 0.1598, 0.8403, 0.9645], ["Ga", 0.1101, 0.2332, 0.7993], ["O", 0.1479, 0.3206, 0.9631], ["O", 0.354, 0.1861, 0.6482], ["O", 0.2871, 0.3175, 0.8158], ["Al", 0.3325, 0.5166, 0.7042], ["Ga", 0.5096, 0.8195, 0.9449], ["Ga", 0.1233, 0.8523, 0.7093], ["O", 0.3047, 0.8133, 0.7765], ["O", 0.8225, 0.6621, 0.6477], ["O", 0.5086, 0.0348, 0.6485], ["Al", 0.6695, 0.5315, 0.8752], ["O", 0.8293, 0.4409, 0.8083], ["Al", 0.8268, 0.3888, 0.7701], ["Al", 0.6711, 0.1748, 0.6725], ["O", 0.965, 0.1488, 0.9146], ["O", 0.8369, 0.9993, 0.7505], ["O", 0.8365, 0.2322, 0.7548], ["Al", 0.4917, 0.3525, 0.6752], ["O", 0.2885, 0.8413, 0.6956], ["Ga", 0.0068, 0.3478, 0.6704], ["N", 0.8341, 0.1801, 0.6505], ["Al", 0.1974, 0.6822, 0.6699], ["O", 0.1251, 0.936, 0.9106], ["Al", 0.5208, 0.2193, 0.8917], ["Al", 0.8271, 0.9324, 0.7859], ["O", 0.3734, 0.1802, 0.7508], ["Al", 0.66, 0.1717, 0.9489], ["Ga", 0.5083, 0.667, 0.7681], ["Al", 0.2958, 0.6076, 0.893], ["O", 0.2607, 0.4487, 0.9127], ["O", 0.6759, 0.3382, 0.6481], ["Al", 0.4206, 0.0467, 0.8327], ["O", 0.959, 0.3696, 0.9084], ["Al", 0.0826, 0.326, 0.9281], ["N", 0.6831, 0.8345, 0.9593], ["Ga", 0.1602, 0.1781, 0.6764], ["O", 0.187, 0.835, 0.6464], ["Al", 0.5484, 0.2276, 0.7354], ["Ga", 0.6623, 0.6758, 0.6724], ["Ga", 0.1724, 0.684, 0.9461], ["Ga", 0.9633, 0.5389, 0.8986], ["Al", 0.0807, 0.4736, 0.8361], ["O", 0.8155, 0.8441, 0.9085], ["N", 0.1565, 0.514, 0.697], ["O", 0.686, 0.3812, 0.7504], ["N", 0.3346, 0.6878, 0.9616], ["Ga", 0.2235, 0.8757, 0.8842], ["O", 0.994, 0.6613, 0.6985], ["O", 0.4065, 0.6323, 0.8047], ["O", 0.4698, 0.7549, 0.9022], ["O", 0.6879, 0.8472, 0.6464], ["Ga", 0.101, 0.717, 0.7724], ["O", 0.9977, 0.0237, 0.8053], ["Al", 0.6544, 0.0169, 0.8342], ["O", 0.1375, 0.6386, 0.8168], ["O", 0.1535, 0.3239, 0.648], ["Ga", 0.6103, 0.8494, 0.7093], ["O", 0.3922, 0.0522, 0.8719], ["O", 0.5156, 0.0021, 0.9626], ["O", 0.7915, 0.6498, 0.8451], ["O", 0.9959, 0.0277, 0.6495], ["O", 0.0208, 0.3231, 0.8147], ["O", 0.8128, 0.1521, 0.9626], ["O", 0.6369, 0.3548, 0.865], ["O", 0.778, 0.1725, 0.8583], ["Ga", 0.3054, 0.3, 0.7394], ["Ga", 0.6671, 0.7078, 0.8299], ["Al", 0.8175, 0.1828, 0.8973], ["O", 0.4457, 0.8914, 0.8331], ["Al", 0.8312, 0.0126, 0.6717], ["N", 0.1752, 0.6863, 0.9025], ["O", 0.5093, 0.4959, 0.6471], ["O", 0.7153, 0.0041, 0.7985], ["O", 0.8337, 0.6717, 0.964], ["O", 0.5999, 0.1587, 0.8228], ["Al", 0.1532, 0.9927, 0.9475], ["Al", 0.004, 0.5143, 0.7159], ["Al", 0.7492, 0.3174, 0.84], ["O", 0.9972, 0.536, 0.7549], ["O", 0.3032, 0.1397, 0.9635], ["O", 0.3899, 0.5104, 0.7448], ["O", 0.0167, 0.5195, 0.9624], ["O", 0.6948, 0.7421, 0.7897], ["N", 0.8381, 0.6105, 0.9028], ["N", 0.3253, 0.3363, 0.6974], ["Al", 0.8417, 0.9984, 0.9386], ["O", 0.9896, 0.17, 0.698], ["O", 0.6632, 0.3197, 0.9648], ["Ga", 0.3397, 0.0081, 0.6705], ["O", 0.5282, 0.2025, 0.6949], ["Ga", 0.0936, 0.9276, 0.8186], ["Ga", 0.8194, 0.5174, 0.6738], ["Ga", 0.9501, 0.8056, 0.8884], ["O", 0.2886, 0.0218, 0.8059], ["O", 0.5063, 0.5028, 0.962], ["O", 0.1512, 0.8864, 0.7493], ["O", 0.5888, 0.5843, 0.9063]]}, "structure_after_r2scan": {"lattice_angstrom": [[9.228, 5.328, 0.0], [-9.228, 5.328, 0.0], [0.0, 0.0, 44.871]], "sites_fractional": [["Si", 0.0045, 0.5059, 0.6099], ["Si", 0.1693, 0.8338, 0.6101], ["Si", 0.9997, 0.0046, 0.6123], ["Si", 0.1669, 0.3338, 0.6111], ["Si", 0.3337, 0.6683, 0.6108], ["Si", 0.338, 0.1711, 0.6105], ["Si", 0.5011, 0.5002, 0.6105], ["Si", 0.6698, 0.837, 0.6101], ["Si", 0.5025, 0.0047, 0.6111], ["Si", 0.6695, 0.3349, 0.6106], ["Si", 0.8325, 0.6676, 0.611], ["Si", 0.8346, 0.1702, 0.6119], ["C", 0.1684, 0.6691, 0.5955], ["C", 0.3351, 0.003, 0.5971], ["C", 0.169, 0.1679, 0.5976], ["C", 0.3342, 0.5005, 0.5973], ["C", 0.5016, 0.8367, 0.5975], ["C", 0.5032, 0.3352, 0.5966], ["C", 0.6669, 0.6682, 0.5967], ["C", 0.8357, 0.0043, 0.5967], ["C", 0.6684, 0.1688, 0.5968], ["C", 0.8351, 0.5022, 0.597], ["C", 0.0007, 0.8362, 0.5984], ["C", 0.0017, 0.3365, 0.5972], ["Si", 0.1668, 0.6668, 0.5542], ["Si", 0.3337, 0.0005, 0.5547], ["Si", 0.1669, 0.1665, 0.555], ["Si", 0.3332, 0.4999, 0.555], ["Si", 0.5002, 0.8341, 0.555], ["Si", 0.5005, 0.3334, 0.5545], ["Si", 0.6666, 0.6668, 0.5547], ["Si", 0.8339, 0.001, 0.5549], ["Si", 0.667, 0.1667, 0.5548], ["Si", 0.8335, 0.5002, 0.5547], ["Si", 0.9998, 0.834, 0.5553], ["Si", 0.0002, 0.3337, 0.5549], ["C", 0.1667, 0.5, 0.5407], ["C", 0.3333, 0.8333, 0.5407], ["C", 0.1667, 1.0, 0.5407], ["C", 0.3333, 0.3333, 0.5407], ["C", 0.5, 0.6667, 0.5407], ["C", 0.5, 0.1667, 0.5407], ["C", 0.6667, 0.5, 0.5407], ["C", 0.8333, 0.8333, 0.5407], ["C", 0.6667, 1.0, 0.5407], ["C", 0.8333, 0.3333, 0.5407], ["C", 0.0, 0.6667, 0.5407], ["C", 0.0, 0.1667, 0.5407], ["Si", 0.1667, 0.5, 0.4985], ["Si", 0.3333, 0.8333, 0.4985], ["Si", 0.1667, 1.0, 0.4985], ["Si", 0.3333, 0.3333, 0.4985], ["Si", 0.5, 0.6667, 0.4985], ["Si", 0.5, 0.1667, 0.4985], ["Si", 0.6667, 0.5, 0.4985], ["Si", 0.8333, 0.8333, 0.4985], ["Si", 0.6667, 1.0, 0.4985], ["Si", 0.8333, 0.3333, 0.4985], ["Si", 0.0, 0.6667, 0.4985], ["Si", 0.0, 0.1667, 0.4985], ["C", 0.1667, 0.6667, 0.4844], ["C", 0.3333, 0.0, 0.4844], ["C", 0.1667, 0.1667, 0.4844], ["C", 0.3333, 0.5, 0.4844], ["C", 0.5, 0.8333, 0.4844], ["C", 0.5, 0.3333, 0.4844], ["C", 0.6667, 0.6667, 0.4844], ["C", 0.8333, 0.0, 0.4844], ["C", 0.6667, 0.1667, 0.4844], ["C", 0.8333, 0.5, 0.4844], ["C", 0.0, 0.8333, 0.4844], ["C", 0.0, 0.3333, 0.4844], ["Si", 0.1667, 0.6667, 0.4424], ["Si", 0.3333, 0.0, 0.4424], ["Si", 0.1667, 0.1667, 0.4424], ["Si", 0.3333, 0.5, 0.4424], ["Si", 0.5, 0.8333, 0.4424], ["Si", 0.5, 0.3333, 0.4424], ["Si", 0.6667, 0.6667, 0.4424], ["Si", 0.8333, 0.0, 0.4424], ["Si", 0.6667, 0.1667, 0.4424], ["Si", 0.8333, 0.5, 0.4424], ["Si", 0.0, 0.8333, 0.4424], ["Si", 0.0, 0.3333, 0.4424], ["C", 1.0, 0.5, 0.4285], ["C", 0.1667, 0.8333, 0.4285], ["C", 0.0, 0.0, 0.4285], ["C", 0.1667, 0.3333, 0.4285], ["C", 0.3333, 0.6667, 0.4285], ["C", 0.3333, 0.1667, 0.4285], ["C", 0.5, 0.5, 0.4285], ["C", 0.6667, 0.8333, 0.4285], ["C", 0.5, 1.0, 0.4285], ["C", 0.6667, 0.3333, 0.4285], ["C", 0.8333, 0.6667, 0.4285], ["C", 0.8333, 0.1667, 0.4285], ["Si", 1.0, 0.5, 0.3863], ["Si", 0.1667, 0.8333, 0.3863], ["Si", 0.0, 0.0, 0.3863], ["Si", 0.1667, 0.3333, 0.3863], ["Si", 0.3333, 0.6667, 0.3863], ["Si", 0.3333, 0.1667, 0.3863], ["Si", 0.5, 0.5, 0.3863], ["Si", 0.6667, 0.8333, 0.3863], ["Si", 0.5, 1.0, 0.3863], ["Si", 0.6667, 0.3333, 0.3863], ["Si", 0.8333, 0.6667, 0.3863], ["Si", 0.8333, 0.1667, 0.3863], ["C", 0.1667, 0.6667, 0.3722], ["C", 0.3333, 0.0, 0.3722], ["C", 0.1667, 0.1667, 0.3722], ["C", 0.3333, 0.5, 0.3722], ["C", 0.5, 0.8333, 0.3722], ["C", 0.5, 0.3333, 0.3722], ["C", 0.6667, 0.6667, 0.3722], ["C", 0.8333, 0.0, 0.3722], ["C", 0.6667, 0.1667, 0.3722], ["C", 0.8333, 0.5, 0.3722], ["C", 0.0, 0.8333, 0.3722], ["C", 0.0, 0.3333, 0.3722], ["H", 0.1667, 0.6667, 0.3484], ["H", 0.3333, 0.0, 0.3484], ["H", 0.1667, 0.1667, 0.3484], ["H", 0.3333, 0.5, 0.3484], ["H", 0.5, 0.8333, 0.3484], ["H", 0.5, 0.3333, 0.3484], ["H", 0.6667, 0.6667, 0.3484], ["H", 0.8333, 0.0, 0.3484], ["H", 0.6667, 0.1667, 0.3484], ["H", 0.8333, 0.5, 0.3484], ["H", 0.0, 0.8333, 0.3484], ["H", 0.0, 0.3333, 0.3484], ["Si", 0.9984, 0.4997, 0.9991], ["Si", 0.1643, 0.8306, 0.002], ["Si", 0.9971, 0.9973, 0.0007], ["Si", 0.161, 0.3287, 0.9992], ["Si", 0.3325, 0.6657, 0.9996], ["Si", 0.3273, 0.1608, 0.9995], ["Si", 0.4969, 0.4954, 0.9986], ["Si", 0.6685, 0.8288, 0.9987], ["Si", 0.4986, 0.9952, 0.0005], ["Si", 0.6643, 0.3317, 0.0005], ["Si", 0.8301, 0.663, 0.9998], ["Si", 0.8305, 0.1633, 0.0002], ["C", 0.165, 0.6645, 0.0143], ["C", 0.3329, 0.9972, 0.014], ["C", 0.1635, 0.164, 0.014], ["C", 0.3303, 0.4964, 0.0127], ["C", 0.5014, 0.8307, 0.0137], ["C", 0.4953, 0.3289, 0.0131], ["C", 0.6634, 0.6619, 0.0137], ["C", 0.8323, 0.9979, 0.0136], ["C", 0.6644, 0.1635, 0.0142], ["C", 0.8319, 0.4981, 0.0137], ["C", 0.9976, 0.8312, 0.0142], ["C", 0.9962, 0.3315, 0.0132], ["Si", 0.1663, 0.666, 0.0562], ["Si", 0.3337, 0.9997, 0.0562], ["Si", 0.1661, 0.1664, 0.056], ["Si", 0.333, 0.4993, 0.0554], ["Si", 0.5005, 0.8327, 0.0558], ["Si", 0.4988, 0.3326, 0.0556], ["Si", 0.6656, 0.6655, 0.0557], ["Si", 0.8332, 0.9996, 0.056], ["Si", 0.6663, 0.166, 0.0562], ["Si", 0.8332, 0.4997, 0.0558], ["Si", 0.9993, 0.8329, 0.0563], ["Si", 0.9991, 0.3331, 0.0557], ["C", 0.1667, 0.5, 0.07], ["C", 0.3333, 0.8333, 0.07], ["C", 0.1667, 1.0, 0.07], ["C", 0.3333, 0.3333, 0.07], ["C", 0.5, 0.6667, 0.07], ["C", 0.5, 0.1667, 0.07], ["C", 0.6667, 0.5, 0.07], ["C", 0.8333, 0.8333, 0.07], ["C", 0.6667, 1.0, 0.07], ["C", 0.8333, 0.3333, 0.07], ["C", 0.0, 0.6667, 0.07], ["C", 0.0, 0.1667, 0.07], ["Si", 0.1667, 0.5, 0.1122], ["Si", 0.3333, 0.8333, 0.1122], ["Si", 0.1667, 1.0, 0.1122], ["Si", 0.3333, 0.3333, 0.1122], ["Si", 0.5, 0.6667, 0.1122], ["Si", 0.5, 0.1667, 0.1122], ["Si", 0.6667, 0.5, 0.1122], ["Si", 0.8333, 0.8333, 0.1122], ["Si", 0.6667, 1.0, 0.1122], ["Si", 0.8333, 0.3333, 0.1122], ["Si", 0.0, 0.6667, 0.1122], ["Si", 0.0, 0.1667, 0.1122], ["C", 0.1667, 0.6667, 0.1263], ["C", 0.3333, 0.0, 0.1263], ["C", 0.1667, 0.1667, 0.1263], ["C", 0.3333, 0.5, 0.1263], ["C", 0.5, 0.8333, 0.1263], ["C", 0.5, 0.3333, 0.1263], ["C", 0.6667, 0.6667, 0.1263], ["C", 0.8333, 0.0, 0.1263], ["C", 0.6667, 0.1667, 0.1263], ["C", 0.8333, 0.5, 0.1263], ["C", 0.0, 0.8333, 0.1263], ["C", 0.0, 0.3333, 0.1263], ["Si", 0.1667, 0.6667, 0.1684], ["Si", 0.3333, 0.0, 0.1684], ["Si", 0.1667, 0.1667, 0.1684], ["Si", 0.3333, 0.5, 0.1684], ["Si", 0.5, 0.8333, 0.1684], ["Si", 0.5, 0.3333, 0.1684], ["Si", 0.6667, 0.6667, 0.1684], ["Si", 0.8333, 0.0, 0.1684], ["Si", 0.6667, 0.1667, 0.1684], ["Si", 0.8333, 0.5, 0.1684], ["Si", 0.0, 0.8333, 0.1684], ["Si", 0.0, 0.3333, 0.1684], ["C", 1.0, 0.5, 0.1822], ["C", 0.1667, 0.8333, 0.1822], ["C", 0.0, 0.0, 0.1822], ["C", 0.1667, 0.3333, 0.1822], ["C", 0.3333, 0.6667, 0.1822], ["C", 0.3333, 0.1667, 0.1822], ["C", 0.5, 0.5, 0.1822], ["C", 0.6667, 0.8333, 0.1822], ["C", 0.5, 1.0, 0.1822], ["C", 0.6667, 0.3333, 0.1822], ["C", 0.8333, 0.6667, 0.1822], ["C", 0.8333, 0.1667, 0.1822], ["Si", 1.0, 0.5, 0.2245], ["Si", 0.1667, 0.8333, 0.2245], ["Si", 0.0, 0.0, 0.2245], ["Si", 0.1667, 0.3333, 0.2245], ["Si", 0.3333, 0.6667, 0.2245], ["Si", 0.3333, 0.1667, 0.2245], ["Si", 0.5, 0.5, 0.2245], ["Si", 0.6667, 0.8333, 0.2245], ["Si", 0.5, 1.0, 0.2245], ["Si", 0.6667, 0.3333, 0.2245], ["Si", 0.8333, 0.6667, 0.2245], ["Si", 0.8333, 0.1667, 0.2245], ["C", 0.1667, 0.6667, 0.2385], ["C", 0.3333, 0.0, 0.2385], ["C", 0.1667, 0.1667, 0.2385], ["C", 0.3333, 0.5, 0.2385], ["C", 0.5, 0.8333, 0.2385], ["C", 0.5, 0.3333, 0.2385], ["C", 0.6667, 0.6667, 0.2385], ["C", 0.8333, 0.0, 0.2385], ["C", 0.6667, 0.1667, 0.2385], ["C", 0.8333, 0.5, 0.2385], ["C", 0.0, 0.8333, 0.2385], ["C", 0.0, 0.3333, 0.2385], ["H", 0.1667, 0.6667, 0.2624], ["H", 0.3333, 0.0, 0.2624], ["H", 0.1667, 0.1667, 0.2624], ["H", 0.3333, 0.5, 0.2624], ["H", 0.5, 0.8333, 0.2624], ["H", 0.5, 0.3333, 0.2624], ["H", 0.6667, 0.6667, 0.2624], ["H", 0.8333, 0.0, 0.2624], ["H", 0.6667, 0.1667, 0.2624], ["H", 0.8333, 0.5, 0.2624], ["H", 0.0, 0.8333, 0.2624], ["H", 0.0, 0.3333, 0.2624], ["O", 0.3221, 0.666, 0.6463], ["O", 0.492, 0.6603, 0.6932], ["O", 0.2498, 0.5133, 0.856], ["O", 0.7765, 0.8408, 0.6955], ["O", 0.9395, 0.4696, 0.8565], ["O", 0.6606, 0.1928, 0.9112], ["Al", 0.654, 0.8235, 0.8913], ["Ga", 0.4191, 0.4106, 0.9265], ["O", 0.4161, 0.2598, 0.9086], ["Al", 0.9426, 0.6127, 0.8296], ["Al", 0.36, 0.468, 0.832], ["O", 0.1197, 0.226, 0.7568], ["Al", 0.3327, 0.9838, 0.766], ["O", 0.1864, 0.0165, 0.6911], ["O", 0.5596, 0.8261, 0.7491], ["O", 0.0134, 0.5183, 0.6471], ["Al", 0.7398, 0.6439, 0.9317], ["O", 0.7011, 0.9832, 0.911], ["O", 0.6518, 0.499, 0.6914], ["O", 0.9941, 0.9891, 0.9625], ["Al", 0.3254, 0.7272, 0.8102], ["O", 0.5262, 0.529, 0.8493], ["O", 0.5243, 0.0543, 0.7551], ["Al", 0.9525, 0.1593, 0.737], ["O", 0.8485, 0.3658, 0.6942], ["O", 0.9835, 0.7342, 0.7979], ["N", 0.0713, 0.8106, 0.8549], ["O", 0.6812, 0.0291, 0.6965], ["O", 0.6805, 0.8496, 0.8519], ["Al", 0.6752, 0.0244, 0.7609], ["O", 0.1597, 0.835, 0.9644], ["Ga", 0.1086, 0.2163, 0.7993], ["O", 0.1451, 0.3139, 0.9635], ["O", 0.3516, 0.1804, 0.6482], ["O", 0.286, 0.3015, 0.8156], ["Al", 0.3291, 0.506, 0.704], ["Ga", 0.5091, 0.8126, 0.9451], ["Ga", 0.121, 0.8421, 0.709], ["O", 0.3011, 0.7962, 0.7766], ["O", 0.8197, 0.6556, 0.6478], ["O", 0.5073, 0.0291, 0.6483], ["Al", 0.6684, 0.5127, 0.8747], ["O", 0.8277, 0.4238, 0.8083], ["Al", 0.824, 0.3733, 0.7701], ["Al", 0.6696, 0.1675, 0.6724], ["O", 0.9641, 0.1324, 0.9149], ["O", 0.8357, 0.9855, 0.7504], ["O", 0.8339, 0.217, 0.755], ["Al", 0.49, 0.3446, 0.6746], ["O", 0.2852, 0.8309, 0.6955], ["Ga", 0.0046, 0.3394, 0.6698], ["N", 0.8318, 0.1732, 0.6506], ["Al", 0.194, 0.6731, 0.6693], ["O", 0.1233, 0.9232, 0.9106], ["Al", 0.5205, 0.2023, 0.8917], ["Al", 0.8259, 0.9159, 0.7855], ["O", 0.3698, 0.1648, 0.7504], ["Al", 0.6616, 0.1693, 0.9497], ["Ga", 0.5063, 0.6532, 0.7679], ["Al", 0.296, 0.5919, 0.8936], ["O", 0.2606, 0.4309, 0.9126], ["O", 0.6727, 0.3326, 0.6481], ["Al", 0.4212, 0.0298, 0.8327], ["O", 0.9604, 0.3541, 0.9084], ["Al", 0.0826, 0.3098, 0.928], ["N", 0.6811, 0.8343, 0.9603], ["Ga", 0.1584, 0.1689, 0.6759], ["O", 0.1868, 0.8295, 0.6464], ["Al", 0.5449, 0.2118, 0.7352], ["Ga", 0.6593, 0.6674, 0.672], ["Ga", 0.1713, 0.6764, 0.9464], ["Ga", 0.965, 0.5234, 0.8988], ["Al", 0.0797, 0.4554, 0.8368], ["O", 0.8109, 0.8239, 0.9089], ["N", 0.153, 0.5039, 0.6967], ["O", 0.6822, 0.3637, 0.7506], ["N", 0.3343, 0.6832, 0.9617], ["Ga", 0.2216, 0.8606, 0.8844], ["O", 0.9898, 0.6512, 0.6985], ["O", 0.404, 0.615, 0.8047], ["O", 0.4705, 0.7371, 0.9025], ["O", 0.6868, 0.842, 0.6463], ["Ga", 0.0987, 0.7022, 0.7719], ["O", 0.9966, 0.006, 0.8048], ["Al", 0.655, 0.0001, 0.8342], ["O", 0.1353, 0.6199, 0.8174], ["O", 0.1519, 0.3177, 0.6478], ["Ga", 0.6079, 0.8401, 0.7091], ["O", 0.3936, 0.0346, 0.872], ["O", 0.5142, 0.0006, 0.9626], ["O", 0.7912, 0.632, 0.8449], ["O", 0.9944, 0.0219, 0.6492], ["O", 0.0189, 0.3041, 0.8156], ["O", 0.813, 0.1495, 0.9627], ["O", 0.6352, 0.3361, 0.8647], ["O", 0.7769, 0.1555, 0.8585], ["Ga", 0.3033, 0.2868, 0.7391], ["Ga", 0.667, 0.6904, 0.8298], ["Al", 0.8165, 0.1672, 0.8976], ["O", 0.4451, 0.8739, 0.8328], ["Al", 0.8292, 0.0047, 0.6714], ["N", 0.1756, 0.6723, 0.9028], ["O", 0.5084, 0.4913, 0.647], ["O", 0.7154, 0.9882, 0.7985], ["O", 0.8326, 0.6663, 0.964], ["O", 0.6004, 0.1409, 0.8225], ["Al", 0.1515, 0.9854, 0.9474], ["Al", 0.9997, 0.5032, 0.7155], ["Al", 0.749, 0.2996, 0.8399], ["O", 0.993, 0.5215, 0.7545], ["O", 0.2991, 0.1345, 0.9636], ["O", 0.3866, 0.4974, 0.7447], ["O", 0.0137, 0.5157, 0.9626], ["O", 0.6929, 0.7259, 0.7896], ["N", 0.8395, 0.5941, 0.9022], ["N", 0.3226, 0.3259, 0.6973], ["Al", 0.839, 0.9842, 0.9391], ["O", 0.9872, 0.1593, 0.6979], ["O", 0.6638, 0.3186, 0.9645], ["Ga", 0.3383, 0.9998, 0.6704], ["O", 0.5246, 0.1906, 0.6947], ["Ga", 0.0928, 0.9112, 0.8188], ["Ga", 0.816, 0.5094, 0.6735], ["Ga", 0.9488, 0.7909, 0.8884], ["O", 0.2884, 0.0057, 0.8061], ["O", 0.5044, 0.4951, 0.9619], ["O", 0.1497, 0.8723, 0.7491], ["O", 0.5875, 0.5596, 0.9061]]}, "definitions": "The barrier for holes is the channel's valence edge less the insulator's, and that for electrons is the insulator's conduction edge less the channel's. By our own rule, the glass's valence edge passes over one filled level for every 20 anions, which in oxides usually puts it 0.2 to 0.7 eV under the highest, and with nitrogen can put it further. Its conduction edge passes over up to as many empty levels that are spread over fewer than ten atoms.", "run_times": ["r²SCAN and HSE06 on the channel's crystal (8 atoms): 8 s on 16 vCPUs (Intel Xeon).", "melt, quench and vibrations of the glass with PET-MAD, 6 runs (126 atoms): 2,597 to 2,928 s each on 4 vCPUs (AMD EPYC).", "r²SCAN relaxation of the glass in the DFT code, 6 runs (126 atoms): 178 to 878 s each on 16 vCPUs (AMD EPYC, Intel Xeon).", "levels of the glass in the DFT code, once with HSE06 and twice with dielectric-dependent PBE0, 6 runs (126 atoms): 267 to 640 s each on 16 vCPUs (AMD EPYC, Intel Xeon).", "melt and quench of the insulator on the channel with PET-MAD, 10 runs (296 atoms): 1,294 to 2,196 s each on 16 vCPUs (AMD EPYC).", "r²SCAN relaxation of the stack in the DFT code, 10 runs (392 atoms): 162 to 432 s each on 16 vCPUs (AMD EPYC, Intel Xeon)."]}